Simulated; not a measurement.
{"title": "Au dissolved in IrO₂", "series": ["Au in conducting borides, oxides and phosphides, between the sites", "Au in conducting borides, oxides and phosphides, on a metal's site", "Au in conducting borides, oxides and phosphides, on a non-metal's site", "Guests in IrO₂, between the sites", "Guests in IrO₂, on the Ir site", "Guests in IrO₂, on the O site"], "method": "Plane-wave PAW DFT in our DFT code, in a neutral periodic cell of the ideal crystal, of fixed size, at 0 K, with no zero-point energy or spin–orbit coupling. The learned potential PET-MAD-S 1.6 proposed starting structures, and gives none of the values. r²SCAN relaxed them with quicker settings: a 2×2×2 k-mesh, a smearing of 0.2 eV, coarser grids, larger cores for a host's late metals, and plane waves that fade out around 390 eV. r²SCAN's energies are single points at those structures, on a 5×5×5 mesh (interpolated from a coarser one) with that cutoff at 570 eV and a search for lower electronic and magnetic states, and are extrapolated from a smearing of 0.1 eV to none. PBEsol, RPBE and optB86b-vdW gave single points on the coarse mesh, with spin only where r²SCAN has moments and with those structures stretched to each one's own lattice, and take r²SCAN's correction for the mesh.", "definitions": "A solution energy is that of putting one guest atom in the crystal, and is positive where that costs energy. The guest comes from face-centred cubic Au. A removed host atom goes to a reservoir at either of two limits. Each is where the host meets that pure element (face-centred cubic Ir; O₂ gas) or, if that comes first, where the other element's vacancies cost nothing. Each method has its own limits, which are named as in r²SCAN. These are outer bounds, which ignore antisites, the host's other compounds and any that the guest would form. A relaxation volume is by how much the defect would swell the crystal at a fixed shape (which the bulk modulus also assumes), from the cell's pressure. The strain energy is roughly what that swelling would take off the solution energy, and hasn't been taken off. A route's highest saddle includes the making of any vacancy, and so is its activation energy in equilibrium, along its easiest direction. Routes and sites that aren't listed aren't compared, and may be lower.", "known_errors": "These solution energies haven't been checked against measurements. Interstitials' barriers in compounds haven't been checked against measurements. In compounds, activation energies were on average 51% off the measured ones, and 9 of 10 were too high. That misses our mark for the values. In tests, a final mesh 1.6 times as dense moved 9 solution energies by 0.03 eV on average (0.9% of their size, and 0.06 eV at most). Cells of twice the size moved 15 solution energies by 0.05 eV on average (1.4% of their size, and 0.19 eV at most). VASP in our DFT code's place moved 9 solution energies by 0.01 eV on average (0.3% of their size, and 0.03 eV at most).", "doubts": ["Some of these results are doubtful; see the notes after them."], "host": {"name": "IrO₂", "structure": "rutile", "space_group": "P4_2/mnm (136)", "r²SCAN lattice constants, Å": [4.488, 4.488, 3.161], "r²SCAN bulk modulus, GPa": 305, "supercell": "144 sites, at least 12.69 Å from their images", "formation energy, eV per atom": {"r²SCAN": -0.95, "PBEsol": -0.88, "RPBE": -0.61, "optB86b-vdW": -0.95}, "r²SCAN mean Bader charges, e": {"Ir": 1.86, "O": -0.93}, "r²SCAN chemical potentials, in eV from the pure elements'": {"Ir-rich": {"Ir": 0.0, "O": -1.43}, "O-rich": {"Ir": -2.86, "O": 0.0}}}, "sites": {"on the Ir site": {"solution energy, eV": {"against pure Ir": {"r²SCAN": 3.68, "PBEsol": 3.32, "RPBE": 3.21, "optB86b-vdW": 3.37}, "Ir-rich": {"r²SCAN": 3.68, "PBEsol": 3.32, "RPBE": 3.21, "optB86b-vdW": 3.37}, "O-rich": {"r²SCAN": 0.83, "PBEsol": 0.66, "RPBE": 1.38, "optB86b-vdW": 0.53}}, "agreement": "r²SCAN, PBEsol, RPBE and optB86b-vdW put its value against pure Ir from 3.21 to 3.68 eV, a spread of 13% of r²SCAN's value.", "in r²SCAN": {"guest's nearest atoms' distances, Å": {"O": [1.99, 1.99, 2.12, 2.12, 2.15, 2.15]}, "guest's Bader charge, e": 1.45, "guest's Bader volume, Å³": 13.5, "guest's moment, μB": 0.38, "relaxation volume, Å³": 4.5, "those distances in the perfect crystal, Å": {"O": [1.96, 1.96, 1.99, 1.99, 1.99, 1.99]}, "guest's distance from the site, Å": 0.0, "largest move of a host atom, Å": 0.16, "strain energy of the fixed cell, eV": 0.01, "atoms around the guest (x y z from it, Å)": "O -1.41 -1.41 0.00; O 1.41 1.41 0.00; O 0.89 -0.89 1.71; O -0.88 0.89 -1.71; O -0.91 0.89 1.73; O 0.90 -0.90 -1.73; Ir 0.00 0.00 -3.21; Ir 0.00 0.00 3.21; O 3.09 -1.38 0.00; O -3.09 1.38 0.00; O 1.38 -3.09 0.00; O -1.38 3.09 0.00"}}, "on the O site": {"solution energy, eV": {"against pure O": {"r²SCAN": 7.19, "PBEsol": 7.19, "RPBE": 6.38, "optB86b-vdW": 7.11}, "Ir-rich": {"r²SCAN": 5.76, "PBEsol": 5.87, "RPBE": 5.47, "optB86b-vdW": 5.69}, "O-rich": {"r²SCAN": 7.19, "PBEsol": 7.19, "RPBE": 6.38, "optB86b-vdW": 7.11}}, "agreement": "r²SCAN, PBEsol, RPBE and optB86b-vdW put its value against pure O from 6.38 to 7.19 eV, a spread of 11% of r²SCAN's value.", "in r²SCAN": {"guest's nearest atoms' distances, Å": {"Ir": [2.33, 2.43, 2.43, 2.71], "O": [2.34, 2.51, 2.51, 2.53, 2.53, 2.84]}, "guest's Bader charge, e": 0.2, "guest's Bader volume, Å³": 16.3, "guest's moment, μB": 0.0, "relaxation volume, Å³": 13.5, "those distances in the perfect crystal, Å": {"Ir": [1.96, 1.99, 1.99], "O": [2.43]}, "guest's distance from the site, Å": 0.99, "largest move of a host atom, Å": 0.31, "strain energy of the fixed cell, eV": 0.11, "atoms around the guest (x y z from it, Å)": "Ir -0.70 -2.23 0.00; O -2.00 1.22 0.00; Ir 1.76 0.36 -1.63; Ir 1.76 0.36 1.63; O 0.42 1.85 -1.64; O 0.42 1.85 1.64; O -1.55 -1.23 -1.58; O -1.55 -1.23 1.59; Ir -0.54 2.65 0.00; O 2.60 1.15 0.00; Ir -2.84 0.29 -1.59; Ir -2.84 0.29 1.59; O 0.26 -2.88 -1.58; O 0.26 -2.88 1.58; O 0.82 -0.53 -3.16; O 0.83 -0.53 3.17"}}, "added, as an interstitial": {"solution energy, eV": {"r²SCAN": 7.2, "PBEsol": 7.14, "RPBE": 6.99, "optB86b-vdW": 6.97}, "agreement": "r²SCAN, PBEsol, RPBE and optB86b-vdW put it from 6.97 to 7.20 eV, a spread of 3% of r²SCAN's value.", "in r²SCAN": {"form": "The guest lies off the sites, 1.63 Å from the nearest.", "guest's nearest atoms' distances, Å": {"O": [2.0, 2.0, 2.52, 2.52, 2.52, 2.52], "Ir": [2.46, 2.46]}, "guest's Bader charge, e": 0.66, "guest's Bader volume, Å³": 14.0, "guest's moment, μB": 0.0, "relaxation volume, Å³": 14.9, "atoms around the guest (x y z from it, Å)": "O -1.64 -1.15 0.00; O 1.64 1.15 -0.01; Ir 0.07 -2.46 -0.01; Ir -0.07 2.46 -0.01; O 1.05 -1.61 1.62; O -1.05 1.61 1.62; O 1.05 -1.61 -1.63; O -1.05 1.61 -1.63; Ir -2.31 0.00 1.61; Ir 2.31 0.01 1.61; Ir -2.31 0.00 -1.62; Ir 2.31 0.01 -1.62; O 3.16 -0.83 -0.01; O -3.16 0.83 -0.01", "strain energy of the fixed cell, eV": 0.14}}}, "compared": {"Ir-rich": {"lowest of these sites": {"r²SCAN": "Ir site", "PBEsol": "Ir site", "RPBE": "Ir site", "optB86b-vdW": "Ir site"}, "each route's highest saddle over the guest on its lowest site, eV": {"as an interstitial": {"r²SCAN": 3.58, "PBEsol": 3.87, "RPBE": 3.86, "optB86b-vdW": 3.65}, "by Ir vacancies": {"r²SCAN": 8.34, "PBEsol": 7.28, "RPBE": 5.98, "optB86b-vdW": 7.24}}, "lowest of these routes": {"r²SCAN": "as an interstitial", "PBEsol": "as an interstitial", "RPBE": "as an interstitial", "optB86b-vdW": "as an interstitial"}}, "O-rich": {"lowest of these sites": {"r²SCAN": "Ir site", "PBEsol": "Ir site", "RPBE": "Ir site", "optB86b-vdW": "Ir site"}, "each route's highest saddle over the guest on its lowest site, eV": {"as an interstitial": {"r²SCAN": 6.44, "PBEsol": 6.53, "RPBE": 5.69, "optB86b-vdW": 6.49}, "by Ir vacancies": {"r²SCAN": 5.48, "PBEsol": 4.63, "RPBE": 4.15, "optB86b-vdW": 4.4}}, "lowest of these routes": {"r²SCAN": "by Ir vacancies", "PBEsol": "by Ir vacancies", "RPBE": "by Ir vacancies", "optB86b-vdW": "by Ir vacancies"}}}, "notes_on_the_results": {"doubts": ["The route as an interstitial has doubts, which its own record lists.", "The route by Ir vacancies has doubts, which its own record lists."]}, "run_times": ["r²SCAN relaxation of the perfect supercell, in our DFT code (144 atoms): 59 s on 16 vCPUs (AMD EPYC).", "r²SCAN single points at the full cutoff, on the fine mesh with a search for lower electronic states, and on the coarse mesh, in our DFT code, 7 runs (144 to 145 atoms): 539 to 1,704 s each on 32 vCPUs (AMD EPYC, Intel Xeon).", "single points in PBEsol, RPBE, optB86b-vdW, in our DFT code, 3 runs (144 to 145 atoms): 159 to 11,132 s each on 8 vCPUs (AMD EPYC, Intel Xeon).", "relaxations of a reference crystal or molecule in each functional, in our DFT code, 8 runs (1 to 6 atoms): 8 to 46 s each on 8 vCPUs (AMD EPYC, Intel Xeon).", "a search for single sites' forms with the learned potential PET-MAD-S 1.6, which only proposes structures, 2 runs (144 atoms): 151 to 242 s each on 4 vCPUs (AMD EPYC).", "r²SCAN relaxations of one site, in our DFT code, 2 runs (144 atoms): 137 to 372 s each on 8 vCPUs (Intel Xeon).", "single points in PBEsol, RPBE, optB86b-vdW, in our DFT code (144 atoms): 2,191 s on 16 vCPUs (Intel Xeon).", "a search for forms and paths with the learned potential PET-MAD-S 1.6, which only proposes structures (145 atoms): 5,156 s on 8 vCPUs (Intel Xeon).", "a stretch of the search for the lowest path, which is many r²SCAN relaxations and elastic bands, in our DFT code, 2 runs (145 atoms): 1,486 to 3,068 s each on 16 vCPUs (Intel Xeon)."]}